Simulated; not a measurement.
{"material": "amorphous SiO₂/largely crystalline HfO₂ with an oxide layer of 75% Sc and 25% P", "family": "dipole layers between amorphous silica and largely crystalline hafnia", "design": {"dopant": "P", "codopant": "Sc", "share": 75}, "added_cations_1e14_per_cm2": {"P": 1.81, "Sc": 5.44}, "method": "Learned potentials made this structure. NEP89 quenched the two films, and PET-MAD relaxed them, and then, with every mass set to 25 u, melted the middle of the stack at 5000 K, held it at 3200 K for 4.5 ps, cooled it to 1400 K in 9 ps and then to 100 K, and relaxed it. r²SCAN at 500 eV (PAW, Γ point, dipole correction) then relaxed it for up to 12 steps, towards 0.12 eV/Å. Atoms tagged 0 stayed where the potentials put them, and those tagged 2 moved as one body. The undoped stacks' and crystalline oxides' values were calculated beforehand in the DFT code, with the same PAW files. A threshold shift is the vacuum step of a blank, which is the same stack with a layer of HfO₂, less this stack's. In trials with P alone, no chain of bonds joined the silica to the hafnia in 3 of 16 cells. The shift of such a cell is that of two separate faces with the oxide between them, and not of a bonded gate stack.", "check_against_measurements": "This method missed its check: for six elements, differences between mean shifts were 0.32 V off, where 0.25 was allowed and predicting no change gives 0.44. That supports a large change's direction, and not its size. The other quantities are unchecked. No measured shift was compared for P. Measured with Sc alone, in other stacks: −0.05 V for a whole film of its oxide, with fixed charge taken out (Adachi et al., ECS Transactions 11(4), 157, 2007).", "limits": "There is no silicon channel, gate metal or fixed charge, and the layer was put at the interface by hand. The potentials have no explicit long-range electrostatics. PET-MAD's energies favour large dipoles more than r²SCAN's do, so it probably exaggerates differences between layers. The slab's free faces can set its gap. The melt's height is fixed by an assumed volume for each oxide, which the added thickness mostly repeats.", "note": "This is one small glass. Its step scatters from glass to glass by 0.6 to 1.2 V, depending on the layer, so only the mean of many is a prediction. A state's shares are as the DFT code divides it among the atoms, and another division would give other shares.", "zero_of_the_shifts": "The blank only adds HfO₂ to HfO₂, which should shift nothing, yet its vacuum step lies 0.26 ± 0.05 V from that of the stack with no layer, for an unknown cause. So the zero of these shifts is unsure by about that much, and those from the blank were mostly more negative than the measured ones. This layer's mean shift is negative from the blank and positive from the stack with no layer, so the calculation doesn't show which way it moves a threshold.", "threshold_shift_of_all_cells_V": {"mean": -0.219, "standard_error": 0.077, "cells": 128, "mean_from_the_stack_with_no_layer": 0.046}, "r2SCAN": {"vacuum_step_hafnia_less_silica_eV": -0.83, "slab_gap_eV": 3.738, "highest_filled_state_shares": {"O": 0.94, "Si": 0.0, "Hf": 0.06, "Sc": 0.0, "P": 0.0}, "lowest_empty_state_shares": {"O": 0.25, "Si": 0.01, "Hf": 0.02, "Sc": 0.71, "P": 0.0}, "threshold_shift_V": -0.763, "largest_force_left_eV_per_angstrom": 0.079, "dopants": {"P": {"effective_coordination_number": 3.96, "oxygen_bond_angstrom": 1.527, "share_of_its_oxygens_on_Si": 0.12, "share_of_its_oxygens_on_Hf": 0.5}, "Sc": {"effective_coordination_number": 4.84, "oxygen_bond_angstrom": 2.071, "share_of_its_oxygens_on_Si": 0.43, "share_of_its_oxygens_on_Hf": 0.52}}, "Si_O_Si_bridges": 40, "oxygens_on_one_Si": 15, "O_O_bonds": 0}, "structure_from_the_learned_potentials": {"cell_angstrom": [10.5, 10.5, 29.0], "elements": "O O O Si O Si O Si O O O Si Si O Si O Si O O Si O O O Si Si O O O Si Si O Si O Si O Si O Si O Si O O Si O Si O O O O Si O O O O O O O O O O Si O Si O Si O O O O O Si O O O O O Hf O Hf Hf Hf Hf O O O O Hf O O Hf O O Hf O O Hf O O Hf O O O Hf O O O O Hf O Hf Hf O O O Hf O Hf O Hf O Hf O O Hf O O O O O O O O O O Hf Hf O Hf O Hf O O Hf O O O O Sc O P Sc O O Sc O O O Sc Sc O O O Sc O O P", "tags": "0001011001011100000101101101110001101010100110110100101011000011010100011111211122112121222222122211211121212212221112121112222121121121221221121111111111111111111111", "positions_angstrom": [[5.747, 2.725, 7.595], [1.735, 3.892, 5.626], [0.318, 4.396, 7.772], [6.05, 3.344, 9.079], [6.294, 5.914, 7.455], [3.721, 4.605, 10.573], [2.369, 4.393, 9.65], [0.259, 4.372, 6.145], [9.318, 0.576, 5.364], [5.987, 5.154, 16.697], [5.131, 6.697, 5.359], [6.845, 8.026, 10.591], [0.945, 4.963, 9.172], [9.002, 8.897, 13.95], [8.843, 1.992, 6.024], [10.344, 5.91, 5.742], [7.461, 5.685, 8.557], [9.013, 8.357, 6.004], [1.593, 8.544, 7.728], [5.005, 0.19, 13.908], [6.5, 4.325, 5.404], [5.54, 8.756, 9.887], [3.951, 0.947, 14.896], [5.953, 2.95, 6.006], [1.428, 8.13, 9.274], [6.604, 7.806, 12.178], [3.918, 0.04, 8.591], [10.374, 4.56, 10.367], [3.945, 1.106, 16.528], [4.213, 8.931, 8.972], [9.634, 3.344, 5.535], [9.035, 6.769, 6.206], [1.346, 0.962, 8.397], [10.375, 4.97, 11.909], [3.883, 3.251, 11.502], [6.416, 5.857, 5.825], [0.278, 8.903, 10.092], [2.049, 9.017, 6.246], [6.046, 2.29, 10.32], [10.226, 0.905, 8.428], [7.176, 6.601, 9.869], [4.352, 7.884, 7.698], [3.193, 3.701, 6.354], [1.048, 6.571, 9.25], [6.573, 6.59, 16.335], [0.735, 9.336, 5.388], [2.923, 8.443, 9.916], [3.748, 5.978, 11.42], [9.304, 1.963, 7.594], [5.347, 2.567, 11.809], [8.743, 6.346, 7.779], [9.842, 10.011, 7.701], [8.948, 5.216, 12.47], [4.4, 3.028, 5.441], [8.128, 9.024, 10.375], [3.531, 5.275, 6.835], [4.96, 4.489, 9.489], [9.425, 10.115, 16.374], [7.236, 1.981, 5.689], [2.794, 10.474, 6.353], [9.833, 9.723, 6.101], [7.792, 6.409, 5.251], [9.517, 9.8, 10.561], [6.379, 10.369, 14.762], [3.943, 6.858, 6.461], [9.61, 0.774, 9.889], [7.516, 4.09, 8.874], [4.004, 7.624, 17.926], [2.828, 7.73, 5.648], [3.059, 2.506, 7.476], [2.815, 0.906, 7.706], [6.188, 3.652, 12.645], [2.243, 7.857, 20.124], [9.472, 5.565, 19.473], [4.34, 10.1, 17.09], [2.229, 4.548, 16.4], [0.444, 5.488, 23.319], [0.63, 0.137, 18.285], [7.202, 1.111, 19.639], [0.354, 1.57, 19.676], [2.195, 8.153, 22.214], [7.443, 5.489, 23.319], [5.632, 7.88, 15.869], [0.356, 3.057, 18.251], [7.444, 6.741, 21.735], [7.606, 2.371, 17.884], [9.193, 8.152, 22.217], [1.865, 5.507, 19.112], [7.441, 4.017, 21.931], [5.69, 2.902, 22.221], [0.442, 9.268, 21.931], [9.192, 4.341, 23.746], [7.444, 0.237, 23.325], [7.441, 1.491, 21.743], [5.708, 7.511, 19.897], [0.443, 0.236, 23.325], [5.698, 9.59, 23.746], [2.193, 4.339, 23.748], [0.783, 8.411, 14.418], [2.847, 6.969, 14.548], [7.446, 9.27, 21.928], [4.141, 4.608, 18.828], [7.622, 6.621, 19.651], [9.164, 2.731, 20.141], [5.688, 1.533, 23.697], [5.911, 2.666, 19.972], [2.191, 6.781, 23.686], [0.492, 6.916, 19.553], [5.693, 6.784, 23.689], [3.942, 5.489, 23.317], [2.307, 3.701, 18.21], [3.94, 4.016, 21.929], [9.191, 9.588, 23.749], [9.194, 1.531, 23.697], [1.51, 5.344, 14.774], [5.761, 10.242, 19.765], [5.777, 3.646, 18.154], [2.19, 1.529, 23.7], [5.677, 9.028, 18.275], [5.69, 4.343, 23.743], [9.431, 9.439, 18.254], [5.027, 2.185, 17.017], [9.088, 8.043, 20.02], [2.191, 2.899, 22.224], [0.443, 6.74, 21.734], [3.943, 6.742, 21.734], [2.195, 9.587, 23.744], [9.35, 4.528, 16.583], [9.195, 6.782, 23.691], [9.094, 0.269, 19.755], [7.265, 7.338, 17.695], [0.443, 1.489, 21.742], [2.098, 2.599, 20.018], [8.07, 3.41, 14.81], [9.191, 2.901, 22.223], [3.697, 6.538, 19.563], [3.94, 1.49, 21.742], [5.696, 8.153, 22.215], [7.192, 4.814, 19.036], [3.945, 0.236, 23.324], [3.948, 9.269, 21.93], [0.156, 7.911, 17.94], [8.998, 3.885, 18.492], [0.443, 4.016, 21.932], [5.198, 1.131, 12.588], [7.345, 10.149, 17.782], [0.341, 0.027, 14.204], [7.379, 4.814, 13.587], [2.492, 1.696, 16.976], [9.431, 10.36, 13.582], [6.791, 8.394, 14.065], [1.901, 9.321, 15.814], [9.718, 2.072, 16.062], [3.598, 8.274, 16.041], [4.527, 9.144, 13.555], [1.23, 5.218, 12.643], [7.338, 6.492, 14.866], [7.886, 0.875, 16.074], [3.345, 7.604, 12.539], [0.08, 3.804, 14.5], [0.189, 6.674, 15.103], [1.559, 8.271, 12.652], [0.812, 0.563, 16.303], [9.708, 10.32, 12.074], [8.48, 0.928, 13.975], [9.456, 3.472, 15.469]]}, "structure_after_r2SCAN": {"cell_angstrom": [10.5, 10.5, 29.0], "elements": "O O O Si O Si O Si O O O Si Si O Si O Si O O Si O O O Si Si O O O Si Si O Si O Si O Si O Si O Si O O Si O Si O O O O Si O O O O O O O O O O Si O Si O Si O O O O O Si O O O O O Hf O Hf Hf Hf Hf O O O O Hf O O Hf O O Hf O O Hf O O Hf O O O Hf O O O O Hf O Hf Hf O O O Hf O Hf O Hf O Hf O O Hf O O O O O O O O O O Hf Hf O Hf O Hf O O Hf O O O O Sc O P Sc O O Sc O O O Sc Sc O O O Sc O O P", "tags": "0001011001011100000101101101110001101010100110110100101011000011010100011111211122112121222222122211211121212212221112121112222121121121221221121111111111111111111111", "positions_angstrom": [[5.747, 2.725, 7.595], [1.735, 3.892, 5.626], [0.318, 4.396, 7.772], [6.075, 3.295, 9.086], [6.294, 5.914, 7.455], [3.68, 4.407, 10.545], [2.338, 4.259, 9.61], [0.259, 4.372, 6.145], [9.318, 0.576, 5.364], [5.851, 4.721, 16.473], [5.131, 6.697, 5.359], [6.844, 8.031, 10.504], [0.949, 4.92, 9.164], [8.939, 8.523, 13.805], [8.843, 1.992, 6.024], [10.344, 5.91, 5.742], [7.461, 5.685, 8.557], [9.013, 8.357, 6.004], [1.593, 8.544, 7.728], [4.85, -0.142, 13.74], [6.5, 4.325, 5.404], [5.543, 8.769, 9.839], [3.746, 0.54, 14.726], [5.953, 2.95, 6.006], [1.45, 8.082, 9.259], [6.655, 7.817, 12.08], [3.918, 0.04, 8.591], [10.315, 4.518, 10.281], [3.799, 0.643, 16.362], [4.204, 8.932, 8.966], [9.634, 3.344, 5.535], [9.035, 6.769, 6.206], [1.346, 0.962, 8.397], [10.333, 4.686, 11.858], [3.82, 3.0, 11.388], [6.416, 5.857, 5.825], [0.279, 8.848, 10.033], [2.049, 9.017, 6.246], [6.067, 2.173, 10.269], [10.226, 0.905, 8.428], [7.141, 6.569, 9.859], [4.352, 7.884, 7.698], [3.193, 3.701, 6.354], [1.121, 6.517, 9.24], [6.418, 6.182, 16.178], [0.735, 9.336, 5.388], [2.931, 8.407, 9.909], [3.696, 5.749, 11.421], [9.304, 1.963, 7.594], [5.274, 2.319, 11.733], [8.743, 6.346, 7.779], [9.842, 10.011, 7.701], [8.921, 4.874, 12.47], [4.4, 3.028, 5.441], [8.115, 8.99, 10.15], [3.531, 5.275, 6.835], [4.953, 4.392, 9.506], [9.262, 9.633, 16.218], [7.236, 1.981, 5.689], [2.794, 10.474, 6.353], [9.833, 9.723, 6.101], [7.792, 6.409, 5.251], [9.499, 9.724, 10.456], [6.198, 10.031, 14.641], [3.943, 6.858, 6.461], [9.639, 0.745, 9.897], [7.516, 4.09, 8.874], [3.842, 7.132, 17.78], [2.828, 7.73, 5.648], [3.059, 2.506, 7.476], [2.815, 0.906, 7.706], [6.059, 3.382, 12.646], [2.069, 7.314, 19.94], [9.313, 5.022, 19.345], [4.186, 9.642, 16.922], [2.155, 4.048, 16.28], [0.269, 4.903, 23.137], [0.478, -0.426, 18.136], [7.053, 0.59, 19.451], [0.199, 1.012, 19.509], [2.02, 7.568, 22.032], [7.268, 4.904, 23.137], [5.478, 7.478, 15.735], [0.221, 2.512, 18.108], [7.269, 6.156, 21.554], [7.467, 1.884, 17.67], [9.018, 7.567, 22.035], [1.704, 4.972, 18.943], [7.266, 3.432, 21.75], [5.515, 2.316, 22.039], [0.267, 8.682, 21.75], [9.017, 3.756, 23.564], [7.27, -0.348, 23.143], [7.266, 0.905, 21.562], [5.541, 6.989, 19.742], [0.268, -0.349, 23.144], [5.523, 9.004, 23.565], [2.018, 3.754, 23.567], [0.546, 7.955, 14.343], [2.773, 6.545, 14.44], [7.271, 8.685, 21.746], [4.007, 4.096, 18.661], [7.462, 6.097, 19.485], [8.982, 2.16, 19.951], [5.513, 0.948, 23.516], [5.762, 2.145, 19.747], [2.016, 6.196, 23.505], [0.329, 6.377, 19.371], [5.518, 6.199, 23.507], [3.767, 4.904, 23.135], [2.165, 3.169, 18.082], [3.765, 3.43, 21.747], [9.016, 9.003, 23.568], [9.02, 0.946, 23.516], [1.483, 4.885, 14.662], [5.607, 9.731, 19.625], [5.637, 3.168, 17.96], [2.015, 0.944, 23.518], [5.506, 8.541, 18.13], [5.516, 3.758, 23.561], [9.263, 8.9, 18.074], [4.903, 1.716, 16.802], [8.925, 7.503, 19.843], [2.016, 2.313, 22.042], [0.268, 6.155, 21.552], [3.768, 6.156, 21.552], [2.021, 9.002, 23.563], [9.302, 4.064, 16.466], [9.02, 6.197, 23.509], [8.928, -0.282, 19.574], [7.106, 6.885, 17.552], [0.268, 0.904, 21.56], [1.946, 2.037, 19.858], [8.045, 2.995, 14.67], [9.016, 2.316, 22.041], [3.534, 6.012, 19.397], [3.765, 0.905, 21.56], [5.521, 7.568, 22.033], [7.053, 4.315, 18.811], [3.77, -0.349, 23.143], [3.773, 8.684, 21.749], [-0.04, 7.354, 17.747], [8.874, 3.367, 18.34], [0.268, 3.431, 21.75], [5.096, 0.858, 12.464], [7.161, 9.674, 17.618], [0.249, -0.339, 14.115], [7.337, 4.456, 13.57], [2.356, 1.202, 16.865], [9.346, 10.014, 13.505], [6.7, 8.106, 13.991], [1.712, 8.845, 15.708], [9.615, 1.606, 15.947], [3.421, 7.834, 15.944], [4.382, 8.828, 13.36], [1.225, 4.737, 12.556], [7.254, 6.172, 14.747], [7.731, 0.465, 15.977], [3.181, 7.318, 12.511], [0.07, 3.317, 14.408], [0.092, 6.156, 14.96], [1.327, 7.84, 12.586], [0.674, 0.108, 16.191], [9.599, 10.087, 12.007], [8.342, 0.518, 13.916], [9.423, 3.013, 15.35]]}, "run_times": ["melt and quench of 2 cells with the learned potential PET-MAD, 64 runs (166 atoms): 2,189 to 5,757 s each on 4 vCPUs (AMD EPYC, Intel Xeon).", "r²SCAN relaxation, 128 runs (166 atoms): 149 to 872 s each on 16 vCPUs (AMD EPYC, Intel Xeon).", "HSE06 single point, 4 runs (166 atoms): 520 to 951 s each on 16 vCPUs (AMD EPYC, Intel Xeon)."]}